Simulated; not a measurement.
{"formula": "MgCdSeS", "space_group": "P3m1", "property": "Seebeck coefficient against doping and temperature", "of": {"carriers": "holes"}, "method": {"name": "Boltzmann equation at a constant relaxation time, on HSE06's bands with spin–orbit coupling, as our own script fitted them to its levels and r²SCAN's", "program": "The DFT code and BoltzTraP2 26.3.1", "known_error": "In our only tests with gaps over 1 eV in r²SCAN, on three oxides and TiCoSb, whose gaps reach 2.2 eV, it fell short of all 14 measured coefficients, typically by a third."}, "notes": ["BoltzTraP2 interpolated the bands from 84 k-points that symmetry leaves distinct, and misses further points near the edges by about 1 meV.", "Each mass is that of one parabolic band with as many holes and the same conductivity or Seebeck coefficient.", "While one sign of carrier conducts, the coefficient depends on how the relaxation time changes with energy, and not on its length. The second set of values has scattering in proportion to the density of states, which in doped crystals missed measurements by more, nearly always falling short, and sometimes had the wrong sign.", "Doping only moves the Fermi level in the static crystal's bands, which is crude at 10²¹ per cm³. Phonon drag and polarons are left out, and whether the crystal can be so doped or so heated isn't calculated.", "The remaining notes are on the crystal's structure and ground state.", "The gap in r²SCAN+rVV10 is typically 20 to 30% too narrow, by our tests."], "caution": "Some of these results are doubtful; see the notes after them.", "structure": {"cell": {"a": 4.158, "c": 6.79}, "sites": [["Mg", "1a", 0, 0, 0], ["Cd", "1b", "1/3", "2/3", 0.4708], ["Se", "1a", 0, 0, 0.6208], ["S", "1b", "1/3", "2/3", 0.0972]], "relaxed_in": "r²SCAN+rVV10", "starting_structure": "a calculated one from the Open Quantum Materials Database"}, "values": {"net_doping_per_cm3": [1e+18, 1e+19, 1e+20, 1e+21], "seebeck_coefficient_microvolt_per_K": {"300 K": [474, 281, 117, 44], "600 K": [579, 382, 198, 83], "900 K": [647, 449, 259, 116]}, "seebeck_coefficient_with_scattering_by_density_of_states_microvolt_per_K": {"300 K": [399, 208, 63, 17], "600 K": [505, 309, 132, 40], "900 K": [570, 373, 186, 64]}, "seebeck_coefficient_by_axis_microvolt_per_K": {"a": {"300 K": [474, 281, 118, 43], "600 K": [579, 382, 198, 83], "900 K": [646, 449, 259, 116]}, "c": {"300 K": [454, 260, 97, 53], "600 K": [570, 374, 198, 94], "900 K": [656, 460, 274, 136]}}, "conductivity_over_relaxation_time_1e18_per_ohm_m_s": {"300 K": [0.046, 0.45, 3.8, 22], "600 K": [0.035, 0.35, 3.2, 23], "900 K": [0.029, 0.29, 2.8, 23]}, "conductivity_over_relaxation_time_by_axis_1e18_per_ohm_m_s": {"a": {"300 K": [0.068, 0.66, 5.5, 32], "600 K": [0.051, 0.51, 4.6, 33], "900 K": [0.043, 0.43, 4.1, 33]}, "c": {"300 K": [0.0039, 0.037, 0.26, 1.9], "600 K": [0.0026, 0.025, 0.22, 1.9], "900 K": [0.0022, 0.021, 0.2, 1.9]}}, "fermi_level_below_the_valence_band_top_eV": {"300 K": [-0.08, -0.01, 0.07, 0.28], "600 K": [-0.22, -0.1, 0.03, 0.27], "900 K": [-0.39, -0.21, -0.02, 0.25]}, "conductivity_mass_in_electron_masses": {"300 K": [0.61, 0.62, 0.75, 1.3], "600 K": [0.81, 0.81, 0.89, 1.2], "900 K": [0.96, 0.96, 1.0, 1.2]}, "seebeck_mass_in_electron_masses": {"300 K": [0.86, 0.87, 0.94, 1.5], "600 K": [0.97, 0.97, 1.0, 1.5], "900 K": [1.1, 1.1, 1.1, 1.4]}, "highest_power_factor_over_relaxation_time_1e10_W_per_m_K2_s": {"300 K": 5.3, "600 K": 16, "900 K": 30}, "doping_at_that_power_factor_per_cm3": {"300 K": 7e+19, "600 K": 1e+21, "900 K": 1e+21}, "seebeck_coefficient_at_that_power_factor_microvolt_per_K": {"300 K": 143, "600 K": 83, "900 K": 116}, "with_a_coefficient_of_at_least_100_microvolt_per_K": {"highest_power_factor_over_relaxation_time_1e10_W_per_m_K2_s": {"600 K": 14}, "doping_at_that_power_factor_per_cm3": {"600 K": 5e+20}, "seebeck_coefficient_at_that_power_factor_microvolt_per_K": {"600 K": 101}}, "gap_of_these_bands_eV": 2.29}, "ground_state": {"method": "r²SCAN+rVV10", "program": "dft", "energy_above_hull_meV_per_atom": 64, "magnetic_order": "none"}, "notes_on_the_results": {"notes": ["The bands are r²SCAN's, corrected by a fit to HSE06's own levels at 56 k-points. Near the edges the fit misses a point that is left out of it by about 1 meV, on average.", "The bands have a gap of 2.29 eV, against a gap of 1.89 eV in r²SCAN with spin–orbit coupling.", "Within 0.3 eV of their top, the valence bands have maxima at Γ (one valley) and at Γ (one valley, 0.22 eV lower).", "The values without an axis are for grains of all orientations side by side. It can conduct under 5% as well along c as it does at best, so the coefficient there is of little use.", "The highest power factor is sought among the dopings of 10¹⁷ to 10²¹ per cm³ that give the coefficient the carriers' own sign, and leave the Fermi level within 0.5 eV of the gap. At 600 and 900 K it is still rising at one of those limits. At 600 K its coefficient is under 100 μV/K in size, so the carriers' own conduction of heat would leave a poor thermoelectric."]}, "run_times": {"this_property": ["r²SCAN single point, 2 runs (4 atoms): 6 s (144 k-points) and 9 s (450 k-points) on 4 vCPUs (AMD EPYC).", "r²SCAN single point with band energies, 2 runs (4 atoms, 144 k-points): 6 s (bands at 82 k-points) and 6 s (bands at 4 k-points) on 4 vCPUs (AMD EPYC).", "r²SCAN+SOC single point with band energies, 4 runs (4 atoms, 144 k-points): from 13 s (bands at 18 k-points) to 24 s (bands at 56 k-points) on 4 vCPUs (AMD EPYC), summing to 73 s.", "Gaussian-process model of a hybrid's correction to the bands, 3 runs: 1 to 2 s each on 4 vCPUs, summing to 4 s.", "HSE06+SOC single point with band energies, 2 runs (4 atoms, 75 k-points, light settings): 69 s (bands at 18 k-points) and 99 s (bands at 26 k-points) on 16 vCPUs (AMD EPYC).", "BoltzTraP2, band interpolation and Boltzmann transport (4 atoms, 8 bands, 84 irreducible k-points): 7 s on 4 vCPUs (AMD EPYC).", "BoltzTraP2, band interpolation and search for valleys (4 atoms, 8 bands, 84 irreducible k-points): 4 s on 4 vCPUs (AMD EPYC).", "Together these used 52 vCPU-minutes."]}}